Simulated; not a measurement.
{"formula": "ErZnGa", "space_group": "P6_3mc", "property": "relaxed structure and formation energy", "method": {"name": "r²SCAN", "program": "our DFT code", "known_error": "On compounds of trivalent lanthanides with 4f in the core in our tests, it missed measured volumes by 1.5% and five formation enthalpies by 0.1 eV per atom on average. Its competing phases and elements may have used any of our builds. Put on one zero, their energies agreed within 0.13 meV per atom in nine of ten, but about one magnetic run in fifty ended in another state."}, "notes": ["A learned potential took the relaxation's first steps, and DFT finished it. No distortion of lower symmetry was looked for, except any that an order of spins or orbitals brings, so the crystal may be unstable against one.", "The hull is built from a list of measured and predicted phases of these elements, in the same method. Most of those were relaxed by a learned potential and then loosely by DFT, which in a few left the potential's cell as it was.", "The states at the Fermi level are averaged over about 0.1 eV.", "Er is calculated as trivalent, with its 4f electrons held in the core, so their moment and levels are left out. Its PAW file is pslibrary's, regenerated with an added f projector that was set by agreement with VASP.", "Holding 4f in the core leaves false steps in formation energy from one lanthanide to the next. The energy above the hull mostly cancels these steps. A frozen 4f shell overstates the lanthanides' contraction."], "caution": "Some of these results are doubtful; see the notes after them.", "structure": {"cell": {"a": 4.351, "c": 7.054}, "sites": [["Er", "2a", 0, 0, 0], ["Zn", "2b", "1/3", "2/3", 0.2098], ["Ga", "2b", "1/3", "2/3", 0.7845]], "relaxed_in": "r²SCAN", "before_relaxation": {"source": "a calculated one from the Materials Project", "space_group": "P6_3mc", "cell": {"a": 4.351, "c": 7.053}, "sites": [["Er", "2a", 0, 0, 0], ["Zn", "2b", "1/3", "2/3", 0.2103], ["Ga", "2b", "1/3", "2/3", 0.7841]]}}, "values": {"formation_energy_eV_per_atom": -0.673, "energy_above_hull_meV_per_atom": 0, "band_gap_eV": 0.0, "states_at_fermi_level_per_eV_per_atom": 0.12, "unenhanced_sommerfeld_coefficient_mJ_per_K2_per_mol_of_atoms": 0.28, "density_g_per_cm3": 8.68, "volume_Å3_per_atom": 19.27, "magnetic_order_without_4f_moments": "none", "dimensions_of_bonding": 3, "is_polar": true, "nearest_neighbours_Å": {"Zn–Ga": 2.57, "Er–Zn": 2.92}, "neighbours": {"Er": "6 Zn (3 at 2.92 and 3 at 3.24 Å), 6 Ga (3 at 2.94 and 3 at 3.21 Å) and 2 Er at 3.53 Å", "Zn": "4 Ga (3 at 2.57 and 1 at 3.00 Å) and 6 Er (3 at 2.92 and 3 at 3.24 Å)", "Ga": "4 Zn (3 at 2.57 and 1 at 3.00 Å) and 6 Er (3 at 2.94 and 3 at 3.21 Å)"}, "lowest_mixture_of_other_formulas": [{"formula": "Er3Zn4Ga4", "space_group": "Immm", "share_of_atoms": 0.611, "formation_energy_eV_per_atom": -0.601, "structure_is_from": "Alexandria"}, {"formula": "ErGa", "space_group": "Cmcm", "share_of_atoms": 0.222, "formation_energy_eV_per_atom": -0.744, "structure_is_from": "the Materials Project"}, {"formula": "ErZn2", "space_group": "Imma", "share_of_atoms": 0.167, "formation_energy_eV_per_atom": -0.455, "structure_is_from": "the Materials Project"}], "energy_above_that_mixture_meV_per_atom": -65}, "repeats": [{"of": "relaxation and ground state", "report": ["VASP relaxed ErZnGa again in r²SCAN, from our DFT code's structure but with its own starting spins, with VASP's own PAW files and energies of the elements. Our DFT code's values are in brackets.", "It has space group P6_3mc, with a = 4.353 Å (4.351 Å), c = 7.049 Å (7.054 Å), and no atom shifted by more than 0.001 Å within the cell.", "Formation energy: −0.673 eV per atom (−0.673).", "Volume: 19.28 Å³ per atom (19.27).", "Gap: 0.00 eV (0.00).", "VASP holds the 4f electrons of Er in the core too. The f projector that our DFT code uses there was set by agreement with VASP, so this repeat isn't wholly independent."], "run_times": {"this_calculation": ["The learned potential PET-OMat, finite-difference Hessian to precondition DFT's relaxation (6 atoms): 11 s on 4 vCPUs (AMD EPYC)."]}}], "notes_on_the_results": {"notes": ["The formation energy is relative to hcp Er (taken without spin, though weak 5d moments would lower that metal by about 20 meV per atom in r²SCAN with 4f frozen), hcp Zn and α-Ga.", "Learned potentials relaxed some other structures of this formula and put them higher, and DFT didn't calculate them, so one may still be lower. The nearest are in space groups P6_3/mmc and P-62m, and are estimated to lie about 25 and 50 meV per atom higher.", "The relaxed crystal is itself among the listed phases, one from the Materials Project, and the Materials Project or the COD lists a sample in its space group.", "No lower state came from starting with parallel spins.", "Its electrons could fill whole bands, but these overlap the next by at least 1.18 eV."]}, "run_times": {"relaxation_and_ground_state": ["The learned potential PET-OMat, first guess at the structure, which DFT may not use (6 atoms): 8 s on 4 vCPUs (Intel Xeon).", "Our DFT code, r²SCAN single point, 5 runs (6 atoms): from 7 s (320 k-points, light settings) to 14 s (1,008 k-points) on 4 vCPUs (AMD EPYC), summing to 56 s.", "Our DFT code, r²SCAN relaxation (6 atoms, 486 k-points, 6 steps): 20 s on 4 vCPUs (AMD EPYC).", "Our DFT code, r²SCAN single point with band energies (6 atoms, 486 k-points, bands at 174 k-points): 19 s on 4 vCPUs (AMD EPYC).", "Together these used 6.9 vCPU-minutes."]}}